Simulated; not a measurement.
{"formula": "AgMg2GaTe4", "space_group": "I-42m", "property": "Seebeck coefficient against doping and temperature", "of": {"carriers": "electrons"}, "method": {"name": "Boltzmann equation at a constant relaxation time, on HSE06's bands with spin–orbit coupling, as our own script fitted them to its levels and r²SCAN's", "program": "The DFT code and BoltzTraP2 26.3.1"}, "notes": ["BoltzTraP2 interpolated the bands from 145 k-points that symmetry leaves distinct, and misses further points near the edges by about 2 meV.", "Each mass is that of one parabolic band with as many electrons and the same conductivity or Seebeck coefficient.", "The values without an axis are for grains of all orientations side by side.", "While one sign of carrier conducts, the coefficient depends on how the relaxation time changes with energy, and not on its length. The second set of values has scattering in proportion to the density of states, which in doped crystals missed measurements by more, nearly always falling short, and sometimes had the wrong sign.", "Doping only moves the Fermi level in the static crystal's bands, which is crude at 10²¹ per cm³. Phonon drag and polarons are left out, and whether the crystal can be so doped or so heated isn't calculated.", "The remaining notes are on the crystal's structure and ground state.", "r²SCAN+rVV10 puts Cu's and Ag's filled d levels too high, so such a compound's gap is typically 0.6 to 1.1 eV too narrow, and can close.", "With spin–orbit coupling a gap in r²SCAN+rVV10 is usually too narrow, so it needn't be nearer the real one than the gap without."], "caution": "Some of these results are doubtful; see the notes after them.", "structure": {"cell": {"a": 6.403, "c": 12.398}, "sites": [["Ag", "2a", 0, 0, 0], ["Mg", "4d", 0, 0.5, 0.25], ["Ga", "2b", 0, 0, 0.5], ["Te", "8i", 0.2383, 0.2383, 0.3792]], "relaxed_in": "r²SCAN+rVV10", "starting_structure": "a calculated one from the Alexandria database"}, "values": {"net_doping_per_cm3": [1e+18, 1e+19, 1e+20, 1e+21], "seebeck_coefficient_microvolt_per_K": {"300 K": [-301, -160, -76, -32], "600 K": [-468, -285, -143, -59], "900 K": [-564, -370, -200, -81]}, "seebeck_coefficient_with_scattering_by_density_of_states_microvolt_per_K": {"300 K": [-208, -43, -20, 29], "600 K": [-327, -143, -34, 35], "900 K": [-417, -225, -70, 23]}, "seebeck_coefficient_by_axis_microvolt_per_K": {"a": {"300 K": [-302, -162, -78, -36], "600 K": [-472, -289, -148, -66], "900 K": [-571, -377, -208, -89]}, "c": {"300 K": [-298, -157, -71, -14], "600 K": [-458, -274, -129, -31], "900 K": [-545, -351, -178, -48]}}, "conductivity_over_relaxation_time_1e18_per_ohm_m_s": {"300 K": [0.15, 1.3, 9.0, 41], "600 K": [0.11, 1.0, 7.9, 38], "900 K": [0.077, 0.75, 6.4, 34]}, "conductivity_over_relaxation_time_by_axis_1e18_per_ohm_m_s": {"a": {"300 K": [0.15, 1.4, 9.7, 49], "600 K": [0.11, 1.1, 8.6, 46], "900 K": [0.083, 0.82, 7.1, 41]}, "c": {"300 K": [0.14, 1.2, 7.7, 25], "600 K": [0.093, 0.87, 6.5, 23], "900 K": [0.063, 0.61, 4.9, 20]}}, "fermi_level_above_the_conduction_band_bottom_eV": {"300 K": [-0.01, 0.07, 0.19, 0.43], "600 K": [-0.12, 0.01, 0.16, 0.41], "900 K": [-0.27, -0.09, 0.11, 0.38]}, "conductivity_mass_in_electron_masses": {"300 K": [0.19, 0.22, 0.31, 0.68], "600 K": [0.27, 0.28, 0.36, 0.74], "900 K": [0.37, 0.38, 0.44, 0.83]}, "seebeck_mass_in_electron_masses": {"300 K": [0.22, 0.31, 0.57, 1.1], "600 K": [0.41, 0.45, 0.61, 1.0], "900 K": [0.57, 0.59, 0.69, 0.94]}, "highest_power_factor_over_relaxation_time_1e10_W_per_m_K2_s": {"300 K": 5.4, "600 K": 16, "900 K": 29}, "doping_at_that_power_factor_per_cm3": {"300 K": 7e+19, "600 K": 2e+20, "900 K": 3e+20}, "seebeck_coefficient_at_that_power_factor_microvolt_per_K": {"300 K": -92, "600 K": -116, "900 K": -140}, "with_a_coefficient_of_at_least_100_microvolt_per_K": {"highest_power_factor_over_relaxation_time_1e10_W_per_m_K2_s": {"300 K": 5.4}, "doping_at_that_power_factor_per_cm3": {"300 K": 5e+19}, "seebeck_coefficient_at_that_power_factor_microvolt_per_K": {"300 K": -101}}, "gap_of_these_bands_eV": 1.96}, "ground_state": {"method": "r²SCAN+rVV10", "program": "dft", "energy_above_hull_meV_per_atom": 15, "magnetic_order": "none"}, "notes_on_the_results": {"notes": ["The bands are r²SCAN's, corrected by a fit to HSE06's own levels at 35 k-points. Near the edges the fit misses a point that is left out of it by about 1 meV, on average.", "The bands have a gap of 1.96 eV, against a gap of 1.58 eV in r²SCAN with spin–orbit coupling.", "Within 0.3 eV of their bottom, the conduction bands have minima at Γ (one valley), at the zone-boundary point k = (0.5, 0.5, 0) (2 valleys, 0.10 eV higher) and at the zone-boundary point k = (0, 0, 1) (one valley, with one spin, 0.30 eV higher). Here k is in the reciprocal axes of the conventional cell. Valleys with a barrier of under 15 meV between them count as one. Where the coupling parts the spins, a valley that is named for a point may lie beside it.", "The highest power factor is sought among the dopings of 10¹⁷ to 10²¹ per cm³ that give the coefficient the carriers' own sign, and leave the Fermi level within 0.5 eV of the gap. At 300 K its coefficient is under 100 μV/K in size, so the carriers' own conduction of heat would leave a poor thermoelectric."], "on_the_method": {"known_error": "In our only tests with gaps over 1 eV in r²SCAN, on three oxides and TiCoSb, whose gaps reach 2.2 eV, it fell short of all 14 measured coefficients, typically by a third."}}, "run_times": {"this_property": ["r²SCAN single point, 2 runs (8 atoms): 10 s (36 k-points) and 12 s (147 k-points) on 4 vCPUs (AMD EPYC).", "r²SCAN single point with band energies, 2 runs (8 atoms, 36 k-points): 8 s (bands at 3 k-points) and 14 s (bands at 39 k-points) on 4 vCPUs (AMD EPYC).", "r²SCAN+SOC single point with band energies, 4 runs (8 atoms, 36 k-points): from 15 s (bands at 20 k-points) to 48 s (bands at 91 k-points) on 16 vCPUs (AMD EPYC), summing to 1.9 min.", "r²SCAN+SOC single point with band energies, 2 runs (8 atoms, 36 k-points, bands at 5 k-points): 23 to 24 s each on 4 vCPUs (AMD EPYC).", "Gaussian-process model of a hybrid's correction to the bands, 3 runs: 1 to 2 s each on 4 vCPUs (AMD EPYC), summing to 4 s.", "HSE06+SOC single point with band energies, 2 runs (8 atoms, 16 k-points, light settings): 3.0 min (bands at 12 k-points) and 4.7 min (bands at 18 k-points) on 16 vCPUs (AMD EPYC).", "BoltzTraP2, band interpolation and Boltzmann transport (8 atoms, 12 bands, 145 irreducible k-points): 9 s on 4 vCPUs (AMD EPYC).", "BoltzTraP2, band interpolation and search for valleys (8 atoms, 12 bands, 145 irreducible k-points): 8 s on 4 vCPUs (AMD EPYC).", "Together these used 2.7 vCPU-hours."]}}